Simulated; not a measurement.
{"formula": "TlCoUS3", "space_group": "Cmcm", "property": "lattice thermal conductivity", "of": {"temperature_K": 300}, "method": {"name": "the phonons' Boltzmann equation with three-phonon, four-phonon and isotope scattering but none by electrons or spins, and wave-like tunnelling between branches, on forces from r²SCAN", "program": "The DFT code, phono3py 4.13 and FourPhonon 1.3, with our own scripts for the force constants", "known_error": "In our test on six metals, against the lattice's part in published calculations that have the electrons' scattering, three came within 15% and three were about 2 to 4 times too high, and four carbides and nitrides that we checked for their high values were 4 to 9 times too high."}, "notes": ["The crystal is taken as perfectly ordered, and any mixing of its elements on one kind of site, as in a solid solution, would usually lower the conductivity, and greatly if their masses differ widely.", "The conductivity is a mean over directions, for the perfect lattice as it is at 0 K, whether or not that survives to this temperature.", "The force constants were fitted to the forces in 118 randomly displaced supercells, without the long-range forces of Born charges, which need a gap.", "The forces are those of the ferrimagnetic state that was calculated, at 0 K. Heat that the spins carry is left out, and so is their scattering of phonons. That scattering would lower the lattice's part, above all where the spins are disordered.", "In r²SCAN the crystal has no gap, or one of under 0.1 eV. Heat that electrons carry, which is most of a good metal's, is left out, and so is their scattering of phonons. In our test, InAs, InSb and black phosphorus, whose calculated gaps are under 0.1 eV, came within 13% of their measured conductivities. Cu, TiC and θ-TaN came within 15% of the lattice's part in published calculations that have that scattering, but W was 4 times as high. Al was about 2 to 3.5 times as high as published even without it. TiN, HfN, TaC and NbC, which were checked for their high values, were 4 to 9 times as high as published lattice parts.", "The strongest bonds set the cubic forces' share, which says little of a loosely held atom.", "The carriers' medians are weighted by the heat that each mode carries, and that of the free path needn't be the product of the other two. These medians follow whichever modes still carry the heat, so more scattering can raise them.", "The carriers' speed along a direction is only its part that way, and the figures that name no direction are of the mean.", "Branches are counted from the lowest at each wavevector.", "The phonons' mesh has 750 wavevectors, and a listed mode's share of the heat is that of all its equivalent wavevectors together. The modes nearest Γ also stand for the longer waves that the mesh misses, so their shares, and those of the lowest frequencies, depend on the mesh. The four-phonon rates are sampled at random, so the lifetime and share of a mode that is scattered mostly that way can be far off.", "Tunnelling between branches is in the conductivity, and is left out of the shares of the heat and of the medians.", "An element's sites are numbered in the order in which the structure lists them.", "The heat capacity and the diffusivity too are the vibrations' alone.", "The supercells' electrons are smeared by 0.2 eV, which weakens any anomaly that comes from the Fermi surface.", "Wavevectors q are in the reciprocal axes of the conventional cell. After ≡ comes the shortest equivalent one.", "The vibrations are calculated without spin–orbit coupling, which can shift them with such heavy atoms.", "The remaining notes are on the crystal's structure and ground state.", "A partly filled 5f shell has several states in r²SCAN, and a calculation can end in one that is up to 0.1 eV per atom above the lowest, with another gap and another ranking of the magnetic orders.", "The ground state's moments on uranium are the spins alone, without the orbital moments that spin–orbit coupling brings. The real moments on uranium, and their order, may be quite different, or they may vanish.", "r²SCAN puts the filled 5f levels of uranium too high and the empty ones too low, which can close a gap, and then makes its magnetic order unreliable.", "Without a U, r²SCAN can turn an insulating sulfide or selenide with moments into a metal, as r²SCAN did GaV₄S₈ in our tests, though most such metals had no gap in HSE06 either.", "r²SCAN can give a metal moments that are too large, or that the real one lacks, and can choose the wrong order."], "caution": "Some of these results are doubtful; see the notes after them.", "structure": {"cell": {"a": 3.913, "b": 14.18, "c": 10.363}, "sites": [["Tl", "4c", 0, 0.2612, 0.25], ["Co", "4c", 0, 0.5428, 0.25], ["U", "4a", 0, 0, 0], ["S", "4c", 0, 0.9448, 0.25], ["S", "8f", 0, 0.3748, 0.5626]], "relaxed_in": "r²SCAN", "starting_structure": "a calculated one from the Open Quantum Materials Database"}, "values": {"conductivity_W_per_m_K": 0.98, "conductivity_by_axis_W_per_m_K": {"a": 1.3, "b": 0.24, "c": 1.4}, "isotopically_pure_conductivity_W_per_m_K": 0.99, "conductivity_in_100_nm_grains_W_per_m_K": 0.9, "conductivity_by_axis_within_one_100_nm_grain_W_per_m_K": {"a": 1.2, "b": 0.19, "c": 1.3}, "frequency_below_which_heat_is_carried_in_100_nm_grains_cm-1": {"50%": 71, "90%": 118}, "percent_of_heat_by_the_lowest_three_branches_in_100_nm_grains": 11, "lattice_thermal_diffusivity_mm2_per_s": 0.61, "isochoric_heat_capacity_MJ_per_m3_K": 1.62, "heat_carriers": {"median_free_path_nm": 5.9, "median_speed_km_per_s": 1.5, "median_lifetime_ps": 3.9, "percent_of_heat_capacity_that_carries_half_the_heat": 3.9}, "heat_carriers_along_the_best_direction": {"median_speed_km_per_s": 1.7, "median_lifetime_ps": 4.3, "percent_of_heat_capacity_that_carries_half_the_heat": 1.7}, "heat_carriers_along_the_worst_direction": {"median_speed_km_per_s": 0.9, "median_lifetime_ps": 26, "percent_of_heat_capacity_that_carries_half_the_heat": 0.06}, "frequency_below_which_heat_is_carried_cm-1": {"50%": 68, "90%": 117}, "percent_of_heat_by_frequency_cm-1": {"0 to 20": 11, "20 to 40": 7, "40 to 60": 18, "60 to 80": 24, "80 to 100": 19, "100 to 120": 12, "120 to 140": 5, "over 140": 3}, "percent_of_heat_by_branch": {"1": 4, "2": 6, "3": 4, "4": 1, "5": 2, "6": 2, "7 to 36": 81}, "modes_that_carry_the_most_heat": [{"branch": 2, "at": "q = (0, 0, 1/5)", "equivalent_wavevectors": 2, "frequency_cm-1": 12, "speed_km_per_s": 1.8, "lifetime_ps": 54, "percent_of_heat": 1.5}, {"branch": 2, "at": "q = (1/15, 0, 0)", "equivalent_wavevectors": 2, "frequency_cm-1": 10, "speed_km_per_s": 1.6, "lifetime_ps": 63, "percent_of_heat": 1.2}, {"branch": 2, "at": "q = (1/15, 1/5, 0)", "equivalent_wavevectors": 4, "frequency_cm-1": 11, "speed_km_per_s": 1.5, "lifetime_ps": 39, "percent_of_heat": 1.1}, {"branch": 3, "at": "q = (0, 1/5, 0)", "equivalent_wavevectors": 2, "frequency_cm-1": 12, "speed_km_per_s": 2.4, "lifetime_ps": 30, "percent_of_heat": 1.1}, {"branch": 1, "at": "q = (0, 1/5, 1/5)", "equivalent_wavevectors": 4, "frequency_cm-1": 12, "speed_km_per_s": 1.6, "lifetime_ps": 27, "percent_of_heat": 1.0}, {"branch": 11, "at": "q = (1/15, 1/5, 2/5)", "equivalent_wavevectors": 8, "frequency_cm-1": 64, "speed_km_per_s": 3.5, "lifetime_ps": 3.3, "percent_of_heat": 0.8}, {"branch": 9, "at": "q = (7/15, 4/5, 2/5)", "equivalent_wavevectors": 8, "frequency_cm-1": 86, "speed_km_per_s": 2.1, "lifetime_ps": 9.6, "percent_of_heat": 0.8}, {"branch": 8, "at": "q = (1/15, 2/5, 1/5)", "equivalent_wavevectors": 8, "frequency_cm-1": 42, "speed_km_per_s": 2.5, "lifetime_ps": 6.1, "percent_of_heat": 0.8}], "heat_capacity_weighted_anharmonic_linewidth_percent_of_frequency": 6.8, "that_linewidth_without_four_phonon_scattering_percent": 3.2, "cubic_forces_at_classical_thermal_displacements_percent_of_harmonic": 22, "four_phonon_percent_of_heat_carrying_phonons_scattering": 26, "tunnelling_percent_of_conductivity": 8}, "ground_state": {"method": "r²SCAN", "program": "dft", "energy_above_hull_meV_per_atom": 0, "magnetic_order": "ferrimagnetic", "kind_of_order_is_decided_in_this_method": false}, "notes_on_the_results": {"notes": ["The conductivity would be 53% higher without four-phonon scattering, and 1% lower in the relaxation-time approximation. The rise without four-phonon scattering is more than those collisions' share suggests, partly since it rests on modes with little other scattering, which are sampled coarsely.", "Our own correction for the longest sound waves, which phono3py's mesh samples poorly, gives 4% of the conductivity.", "The grains' walls are taken to scatter every phonon. The conductivity in grains includes 0.08 W/(m K) of tunnelling, which was calculated again with the walls' scattering added to the modes' widths. The values by axis within one grain include tunnelling.", "Tunnelling isn't calculated again for the mean values without four-phonon scattering and with one isotope of each element, but is held at 0.08 W/(m K).", "By the fitted force constants, the lowest optical mode at Γ is 24 cm⁻¹, moving the atoms mostly along c, with 65% of its kinetic energy on Tl and 22% on U; and the lowest mode of the waves that double the cell, at the zone-boundary point q = (1, 0, 0) ≡ (0, 1, 0), is 11 cm⁻¹, moving the atoms mostly along c, with 44% of its kinetic energy on Tl, 35% on U and 14% on S (11% on S2). Under 40 cm⁻¹ the fit can be off by tens of cm⁻¹, and can hide a weak instability. A mode can be low because its atoms are heavy, so these shares needn't show which atom is held most loosely.", "At 300 K its phonons are strongly damped. Heat then also shifts their frequencies, which is left out, and can change the value by a third or more.", "A separate calculation of its harmonic spectrum, by frozen waves, found no imaginary mode at its own wavevectors.", "The remaining notes are on the crystal's structure and ground state.", "Against the structure on which the magnetic orders were first compared, the lowest one's relaxation shifts atoms by up to 0.06 Å.", "Spin–orbit coupling takes the ground state's density of states at the Fermi level from 0.26 to 0.54 per eV per atom. So large a change may come from a sharp peak, and is then unreliable."]}, "run_times": {"this_property": ["Drawing of randomly displaced supercells: 1 s on 4 vCPUs (AMD EPYC).", "r²SCAN single point, 122 runs (spin-polarised): from 75 s (48 atoms, 12 k-points) to 12 min (60 atoms, 24 k-points) on 16 vCPUs (Intel Xeon), summing to 6.9 h.", "phono3py and FourPhonon, phonon Boltzmann transport with three-phonon scattering and randomly sampled four-phonon processes, after a fit of force constants to given forces (12 atoms, 750 three-phonon q-points): 3.2 min on 16 vCPUs (AMD EPYC).", "Together these used 112 vCPU-hours."]}}